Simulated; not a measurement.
{"formula": "BiMgGa2O6", "space_group": "C2/c", "property": "electric field gradients and quadrupole couplings", "method": {"name": "r²SCAN", "program": "dft", "known_error": "In our tests on 74 crystals, none a known magnet or with a U, 83 quadrupole couplings lay typically 10% from the measured ones, but small ones can be far off, and in four salts with nearly degenerate d orbitals Fe's Mössbauer splittings were mostly 1.6 to 3 times too large."}, "notes": ["The gradients are for atoms at rest. Vzz is the tensor's principal value of largest size. A coupling is the size of eQVzz/h, for the isotope's tabulated quadrupole moment Q (Stone, IAEA, INDC(NDS)-0833, 2021, and for Bi arXiv:2503.19488). A site's number counts its element's sites in the structure's order. The gradients are calculated with harder PAW data than usual, which can change the gradients at elements other than Bi by about a tenth.", "Spin–orbit coupling is left out, which can move the gradients at and beside Bi. In our tests it moved some heavy elements' by next to nothing, and Bi's in Bi₂Se₃ by over half.", "The gradients are those of the magnetic state, whose order, uneven filling of the orbitals or slight distortion can give a site a gradient or an asymmetry that the structure's symmetry forbids. Where it makes a site's atoms differ, the largest is given. An NQR line leaves out the hyperfine field of that order, which would split it.", "The remaining notes are on the crystal's structure and ground state.", "r²SCAN can choose the wrong magnetic order, or give one to a crystal that really has none."], "caution": "Some of these results are doubtful; see the notes after them.", "values": {"sites": {"Bi": {"Vzz_1e21_V_per_m2": -16.7, "asymmetry": 0.78, "Vzz_axis": "along b", "isotope": "209Bi", "quadrupole_coupling_size_MHz": 171, "highest_NQR_line_MHz": 27.0}, "Mg": {"Vzz_1e21_V_per_m2": -1.23, "asymmetry": 0.97, "isotope": "25Mg", "quadrupole_coupling_size_MHz": 5.92, "highest_NQR_line_MHz": 1.58}, "Ga": {"Vzz_1e21_V_per_m2": -3.68, "asymmetry": 0.87, "isotope": "69Ga", "quadrupole_coupling_size_MHz": 15.2, "highest_NQR_line_MHz": 8.5}, "O1": {"Vzz_1e21_V_per_m2": -8.89, "asymmetry": 0.96, "isotope": "17O", "quadrupole_coupling_size_MHz": 5.5, "highest_NQR_line_MHz": 1.46}, "O2": {"Vzz_1e21_V_per_m2": 4.52, "asymmetry": 0.93, "isotope": "17O", "quadrupole_coupling_size_MHz": 2.8, "highest_NQR_line_MHz": 0.749}, "O3": {"Vzz_1e21_V_per_m2": -8.13, "asymmetry": 0.91, "isotope": "17O", "quadrupole_coupling_size_MHz": 5.03, "highest_NQR_line_MHz": 1.35}}}, "structure": {"cell": {"a": 9.821, "b": 9.445, "c": 5.472, "beta": 99.78}, "sites": [["Bi", "4e", 0, 0.1087, 0.25], ["Mg", "4e", 0, 0.7083, 0.25], ["Ga", "8f", 0.1871, 0.4152, 0.3042], ["O", "8f", 0.1122, 0.2688, 0.1029], ["O", "8f", 0.1187, 0.1012, 0.6383], ["O", "8f", 0.1396, 0.4241, 0.6166]], "relaxed_in": "r²SCAN", "starting_structure": "a calculated one from the Alexandria database"}, "ground_state": {"method": "r²SCAN", "program": "dft", "energy_above_hull_meV_per_atom": 118, "magnetic_order": "antiferromagnetic"}, "notes_on_the_results": {"notes": ["By Löwdin's projections, Bi's p orbital along the axis of Vzz holds 0.57 electrons, and the two across it 0.53 each on average. These counts move charge from anions to cations, so they compare only between sites with like neighbours, and to about 0.03 electron. In our tests an imbalance of under 0.2 electron followed the gradient poorly.", "Where the asymmetry is near 1, Vzz's sign and axis say little.", "The remaining notes are on the crystal's structure and ground state.", "The ground state's band edges weren't searched for again with spin–orbit coupling, so its gap with that may be too wide.", "In r²SCAN, a gap as narrow as this crystal's is often half the real one, or less.", "By the formula's charges, its Bi has a partly filled s shell, so in the real crystal those ions may split into two valences, and have no moments. In our tests the lowest forms of BaBiO₃, SrBiO₃ and BiO₂ had two Bi sites and no moments."]}, "run_times": {"this_property": ["r²SCAN single point with electric field gradients (40 atoms, 192 k-points, spin-polarised, 800 eV cutoff): 16 min on 16 vCPUs (AMD EPYC).", "r²SCAN single point (40 atoms, 192 k-points, spin-polarised): 1.8 min on 16 vCPUs (AMD EPYC).", "Together these used 4.7 vCPU-hours."]}}